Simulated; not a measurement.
{"formula": "Ag2HgSiS4", "space_group": "I-42m", "property": "piezoelectric response", "method": {"name": "r²SCAN, from the Berry phases and stresses of strained cells, the Born charges and the vibrations at Γ, at 0 K", "program": "dft", "known_error": "In our tests of r²SCAN on three crystals like wurtzite, d₃₃ was 2 to 20% from the measured one, and a soft crystal's coefficients, or those whose electrons' and atoms' parts largely cancel, can be much further off."}, "notes": ["The coefficients are the independent ones of one domain, in Voigt's notation, with x along a and y in the plane of a and b. e is for a held strain, and d for a free crystal.", "The values leave out spin–orbit coupling.", "The remaining notes are on the crystal's structure and ground state.", "r²SCAN puts Cu's and Ag's filled d levels too high, so such a compound's gap is typically 0.6 to 1.1 eV too narrow, and can close."], "caution": "The crystal's structure or ground state is in some doubt; see the notes after the results.", "structure": {"cell": {"a": 5.566, "c": 11.575}, "sites": [["Ag", "4d", 0, 0.5, 0.25], ["Hg", "2a", 0, 0, 0], ["Si", "2b", 0, 0, 0.5], ["S", "8i", 0.2155, 0.2155, 0.3873]], "relaxed_in": "r²SCAN", "starting_structure": "a calculated one, made by putting other elements into a structure from the Materials Project or the Crystallography Open Database and relaxing it with the learned potential PET-OMat"}, "values": {"largest_longitudinal_e_C_per_m2": 0.37, "largest_longitudinal_d_pC_per_N": 9.4, "largest_shear_d_pC_per_N": 22.1, "size_of_hydrostatic_d_pC_per_N": 0.0, "largest_longitudinal_g_mV_m_per_N": 77.5, "largest_thickness_coupling_k2_percent": 1.2, "largest_shear_thickness_coupling_k2_percent": 6.5, "largest_clamped_film_e31f_C_per_m2": 0.49, "largest_harvesting_figure_GPa": 2.1, "e_C_per_m2": {"e14": -0.42, "e36": -0.12}, "d_pC_per_N": {"d14": -22.1, "d36": -4.5}, "elastic_constants_GPa": {"C11": 77.7, "C12": 56.6, "C13": 55.0, "C33": 80.1, "C44": 18.8, "C66": 25.9}}, "ground_state": {"method": "r²SCAN", "program": "dft", "energy_above_hull_meV_per_atom": 10, "magnetic_order": "none"}, "notes_on_the_results": {"notes": ["The longitudinal e is largest in size along (x, y, z) = (0.58, 0.58, 0.58), at −0.37 C/m². Of that, +0.74 comes from the electrons with the atoms held, and −1.11 from the atoms' shifts, to which the vibration at 134 cm⁻¹ (55% S, 18% Ag, 14% Si and 13% Hg, by kinetic energy) gives −0.56.", "A plate's most nearly longitudinal thickness vibration has a coupling k² of up to 1.2%, with the plate's normal along (x, y, z) = (0.56, 0.56, 0.62). Along it, the static permittivity with the cell held is 12.9, and the stiffness against stretching is 91 GPa. A shear thickness vibration's k² is up to 6.5%, with the normal along the lattice's [110].", "In a film that its substrate holds in the plane, the transverse coefficient e₃₁,f, which is the charge on its faces for a stretch in the plane, is up to 0.49 C/m² in size, with the film's normal along (x, y, z) = (0.57, 0.57, 0.59). The harvesting figure e₃₁,f²/ε is up to 2.1 GPa, with the normal along (x, y, z) = (0.56, 0.56, 0.62), where the film's relative permittivity is 13.1.", "In size, the largest longitudinal d is 9.4 pC/N, along (x, y, z) = (0.58, 0.58, 0.58). The largest voltage coefficient g of a plate with electrodes on its faces, which is d over the free crystal's permittivity, both along its normal, is 77.5 mV m/N, along (x, y, z) = (0.54, 0.54, 0.64). The largest shear coefficient of any cut is 22.1 pC/N in size, with the field along a, and the shear in the plane normal to the field. The crystal isn't polar, so an equal pressure on all sides gives no polarisation.", "The remaining notes are on the crystal's structure and ground state.", "The crystal lies 10 meV per atom above another structure of this formula, one built by analogy with a form of Cu₂HgSiS₄, in space group Pmn2_1."]}, "run_times": {"this_property": ["r²SCAN DFPT Γ-point phonons, permittivity and Born charges with their ground state (8 atoms, 147 k-points, 256-point k-mesh for the field's response in a reduced basis): 3.9 min on 16 vCPUs (AMD EPYC).", "r²SCAN DFPT Γ-point phonons with their ground state (8 atoms, 600 k-points): 5.4 min on 16 vCPUs (AMD EPYC).", "r²SCAN single point with Berry-phase polarisation, 3 runs (8 atoms, 8×8×8 k-mesh): 40 to 49 s each on 4 vCPUs (AMD EPYC), summing to 2.3 min.", "r²SCAN single point with Berry-phase polarisation, 2 runs (8 atoms, 8×8×8 k-mesh): 15 to 59 s each on 16 vCPUs.", "Together these used 3.0 vCPU-hours."]}}